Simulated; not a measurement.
{"material": "TiSb₂ on AlGaN₂(0001)", "family": "contacts to nitride semiconductors", "design": {"semiconductor": "AlGaN2", "face": "(0001)", "contact": "TiSb2"}, "name": "TiSb₂ on AlGaN₂(0001)", "semiconductor": "AlGaN2", "semiconductor_face": "(0001)", "contact": "TiSb2", "contact_structure": "relaxed from COD 8100156", "contact_space_group": "I4/mcm", "spin": "none, so any magnetic order is left out", "terminating_element": null, "segregated_element": null, "method": "Periodic cells of alternating semiconductor and contact, each with two interfaces and its own orientation of the contact, which takes the strain. The learned potential PET-MAD chose each cell's endings and arrangement. Our DFT code then relaxed all but the semiconductor's middle in r²SCAN (PAW, 480 eV). A barrier joins r²SCAN's Fermi level to the bulk's HSE06 band edges through the electrostatic potential in that middle, with spin–orbit coupling in the valence edge. It is the named face's, and the interface energy is the mean of that face's and the opposite one's. The interface energy is against the bulk semiconductor and the strained contact, whose strain energy is the learned potential's, at the chemical potentials given, which are in the middle of any range that is left free, and against the pure element for any added atoms. That with no reservoir has each cell at the potentials that favour it least, of those that the two crystals allow with the difference between the two mixed elements held as given. A relaxation has settled once its forces are under 0.12 eV/Å and the next step promises under 0.03 eV, or once they are under 0.35 eV/Å and two steps have gained under 0.03 eV.", "check_against_measurements": {"summary": "This method failed its comparison with measurements on such contacts. Against published electron barriers of 13 contacts on GaN and AlN, it was 1.16 eV off (root mean square), though studies of n-type and p-type layers differ by more than that among themselves. Within one study, the difference between two contacts was 1.00 eV off, which is worse than the 0.42 eV of predicting none. AlGaN₂, BN, most compounds and interface energies are unchecked. That comparison came before the search was made to favour stoichiometric faces, and a rerun of most of its cases was still worse than predicting none. The calculated gaps of GaN and AlN are 3.15 and 5.61 eV, against a measured 3.43 (Liu et al., MRS Proceedings) and 6.02 (Physical Review B 82, 075208, 2010). So these values are this method's, and aren't known to be a real contact's.", "properties": {}}, "notes": ["across this face the ordered alloy is a stack of pure planes, and each face is tried with only three of its four endings, so which parent compound's layer the contact meets, and a surplus of up to a plane, needn't be a preference", "on this polar face the barrier is rough, as the potential's slope in the semiconductor's middle is followed in a straight line to the face", "every interface is clean and at 0 K; the search lets the outer 3 to 4 Å of each crystal mix, which for a reactive metal can take up most or all of the contact, as that may be only 11 Å thick", "the search is short and can miss the lowest arrangement, and the barriers have no image lowering or band bending", "the k-mesh is shifted to leave out the zone's centre, so states at a band's very edge aren't sampled; a negative barrier means that the Fermi level lies in the band, and its size is rough", "VASP supplied the band edges' small steps from the k-mesh to the true extrema, and the spin–orbit shift", "the two mixed elements' chemical potentials differ as the energies of formation of AlN and GaN do, or as nearly as the contact allows", "in choosing the cells, any more or less N than a stoichiometric face has was priced at whichever end of the semiconductor's range of chemical potentials favours it least", "AlGaN₂ is an ordered crystal, which stands for the alloy with equal parts", "the search could add or remove outer atoms, so the element that meets the contact needn't be the one that usually ends this face"], "caution": "Some of these results are doubtful; see the notes after them.", "electron_barrier_eV": 1.04, "hole_barrier_eV": 3.14, "hse06_band_gap_eV": 4.18, "interface_energy_J_per_m2": -0.2, "interface_energy_with_no_reservoir_J_per_m2": 1.19, "values_are": "means over the cells", "cells_without_a_result": 0, "barrier_standard_error_eV": 0.27, "barrier_standard_error_is": "from the 0.27 eV by which such a contact's cells usually scatter", "chemical_potentials_against_the_elements_eV": {"Al": -2.6, "Ga": -0.65, "N": -0.65, "Ti": -0.63, "Sb": -0.32}, "cells": [{"contact_face": "(110)", "contact_strains_percent": [-0.4, -6.1], "area_angstrom2": 25.7, "formula": "Al12Ga12N27Sb12Ti10", "electron_barrier_eV": 1.04, "hole_barrier_eV": 3.14, "interface_energy_J_per_m2": -0.2, "rough_electron_barrier_at_the_opposite_face_eV": 0.96, "k_mesh": [6, 6, 1], "largest_force_eV_per_angstrom": 0.076, "relaxation_settled": true, "thickest_mixed_layer_angstrom": 0.0, "contact_atoms": 22, "contact_atoms_over_3.6_angstrom_from_the_semiconductors": 14, "structure_from_the_learned_potential": {"lattice_angstrom": [[0.0, 5.448, 0.0], [-4.718, -2.724, 0.0], [-2.288, -2.393, 38.221]], "species": ["Sb", "Sb", "Sb", "Ti", "Ti", "Ti", "N", "N", "N", "Ga", "Ga", "Ga", "N", "N", "N", "Al", "Al", "Al", "N", "N", "N", "Ga", "Ga", "Ga", "N", "N", "N", "Al", "Al", "Al", "N", "N", "N", "Ga", "Ga", "Ga", "N", "N", "N", "Al", "Al", "Al", "N", "N", "N", "Ga", "Ga", "Ga", "N", "N", "Al", "Al", "Al", "N", "N", "N", "N", "Ti", "Ti", "Ti", "Sb", "Sb", "Sb", "Sb", "Ti", "Ti", "Sb", "Sb", "Sb", "Sb", "Ti", "Ti", "Sb"], "cartesian_positions_angstrom": [[-3.726, 1.438, -14.811], [-0.662, 1.506, -14.809], [-2.199, -1.256, -13.341], [-4.566, -2.631, -12.458], [-2.171, 1.462, -12.397], [-4.548, 0.126, -12.364], [-1.534, 2.644, -10.619], [-3.197, 0.068, -10.614], [-4.712, 2.725, -10.48], [-1.627, -0.94, -9.968], [-3.147, 1.819, -9.785], [-4.718, -0.918, -9.78], [-1.585, 4.532, -7.974], [-3.138, 1.82, -7.882], [-4.711, -0.904, -7.879], [-0.018, -0.011, -7.317], [-3.129, -0.007, -7.303], [-1.572, 2.74, -7.302], [-3.141, -0.002, -5.434], [-0.007, -0.003, -5.444], [-1.574, 2.731, -5.434], [-4.719, -0.909, -4.752], [-1.572, 4.542, -4.741], [-3.147, 1.818, -4.752], [-4.718, -0.908, -2.798], [-1.573, 4.54, -2.798], [-3.145, 1.816, -2.798], [-3.145, 0.0, -2.226], [0.0, 0.0, -2.226], [-1.573, 2.724, -2.226], [-3.145, 0.0, -0.334], [0.0, 0.0, -0.334], [-1.573, 2.724, -0.334], [-4.718, -0.908, 0.334], [-1.573, 4.54, 0.334], [-3.145, 1.816, 0.334], [-4.718, -0.908, 2.3], [-1.573, 4.54, 2.3], [-3.145, 1.816, 2.3], [-3.145, 0.0, 2.872], [0.0, 0.0, 2.872], [-1.573, 2.724, 2.872], [-3.144, 0.007, 4.779], [0.002, -0.003, 4.789], [-1.58, 2.725, 4.777], [-4.72, -0.9, 5.397], [-1.578, 4.537, 5.41], [-3.141, 1.816, 5.428], [-1.58, 4.53, 7.4], [-4.719, -0.894, 7.362], [-0.022, 0.032, 7.897], [-3.159, -0.035, 7.954], [-1.533, 2.726, 7.97], [-3.136, 1.812, 7.467], [-0.061, 0.088, 9.765], [-1.485, 2.727, 9.905], [-3.19, -0.064, 9.872], [-3.181, 1.833, 10.331], [-4.678, -0.922, 11.01], [-1.553, 4.548, 10.599], [-4.463, 1.81, 12.6], [-2.872, -0.919, 13.549], [-1.342, 1.803, 13.668], [-4.492, 1.783, 15.401], [-2.133, 3.163, 16.108], [-2.123, 0.436, 16.108], [-4.486, -0.921, 17.08], [-3.029, 1.807, 18.566], [-1.225, 4.527, 18.566], [-4.488, -0.92, 20.044], [-2.128, 0.441, 20.999], [-2.129, 3.165, 21.005], [-4.486, 1.804, 21.939]]}, "structure_relaxed_in_r2scan": {"lattice_angstrom": [[0.0, 5.448, 0.0], [-4.718, -2.724, 0.0], [-2.793, -2.706, 38.178]], "species": ["Sb", "Sb", "Sb", "Ti", "Ti", "Ti", "N", "N", "N", "Ga", "Ga", "Ga", "N", "N", "N", "Al", "Al", "Al", "N", "N", "N", "Ga", "Ga", "Ga", "N", "N", "N", "Al", "Al", "Al", "N", "N", "N", "Ga", "Ga", "Ga", "N", "N", "N", "Al", "Al", "Al", "N", "N", "N", "Ga", "Ga", "Ga", "N", "N", "Al", "Al", "Al", "N", "N", "N", "N", "Ti", "Ti", "Ti", "Sb", "Sb", "Sb", "Sb", "Ti", "Ti", "Sb", "Sb", "Sb", "Sb", "Ti", "Ti", "Sb"], "cartesian_positions_angstrom": [[-3.279, 1.737, -14.824], [-0.226, 1.742, -14.824], [-1.75, -0.985, -13.381], [-4.159, -2.381, -12.436], [-1.732, 1.806, -12.428], [-4.041, 0.352, -12.434], [-1.664, 2.646, -10.519], [-3.265, -0.032, -10.522], [-4.796, 2.684, -10.514], [-1.673, -0.959, -9.929], [-3.239, 1.768, -9.818], [-4.81, -0.957, -9.818], [-1.636, 4.505, -7.922], [-3.208, 1.781, -7.869], [-4.781, -0.943, -7.868], [-0.07, -0.039, -7.317], [-3.196, -0.039, -7.318], [-1.633, 2.702, -7.318], [-3.177, -0.021, -5.422], [-0.037, -0.021, -5.422], [-1.607, 2.708, -5.422], [-4.75, -0.926, -4.763], [-1.605, 4.522, -4.756], [-3.177, 1.798, -4.763], [-4.718, -0.908, -2.798], [-1.573, 4.54, -2.798], [-3.145, 1.816, -2.798], [-3.145, 0.0, -2.226], [0.0, 0.0, -2.226], [-1.573, 2.724, -2.226], [-3.145, 0.0, -0.334], [0.0, 0.0, -0.334], [-1.573, 2.724, -0.334], [-4.718, -0.908, 0.334], [-1.573, 4.54, 0.334], [-3.145, 1.816, 0.334], [-4.718, -0.908, 2.3], [-1.573, 4.54, 2.3], [-3.145, 1.816, 2.3], [-3.145, 0.0, 2.872], [0.0, 0.0, 2.872], [-1.573, 2.724, 2.872], [-3.133, 0.013, 4.762], [0.013, 0.002, 4.769], [-1.569, 2.731, 4.763], [-4.707, -0.896, 5.414], [-1.566, 4.546, 5.43], [-3.131, 1.822, 5.448], [-1.559, 4.554, 7.386], [-4.695, -0.885, 7.356], [0.004, 0.044, 7.945], [-3.14, -0.009, 7.986], [-1.514, 2.743, 7.983], [-3.118, 1.83, 7.434], [-0.005, 0.086, 9.803], [-1.456, 2.76, 9.874], [-3.156, -0.006, 9.879], [-3.107, 1.872, 10.427], [-4.635, -0.928, 11.075], [-1.551, 4.564, 10.6], [-4.547, 1.772, 12.604], [-2.915, -0.978, 13.463], [-1.5, 1.749, 13.489], [-4.574, 1.694, 15.324], [-2.211, 3.088, 16.03], [-2.198, 0.367, 16.032], [-4.562, -0.992, 17.009], [-3.101, 1.754, 18.501], [-1.289, 4.46, 18.494], [-4.547, -0.976, 19.952], [-2.191, 0.398, 20.923], [-2.185, 3.122, 20.932], [-4.544, 1.764, 21.88]]}}], "notes_on_the_results": {"notes": ["in cell 1 the two interfaces together hold much more N than the semiconductor's formula gives, as the search could add and remove atoms; a real contact with less N to draw on could have another barrier", "a negative interface energy may mean that the two crystals gain by reacting, or may come from where a free chemical potential was put in its range. The barrier is that of the arrangements found, and another search could give a different one", "the search could add or remove atoms at the chemical potentials given, as if from a reservoir, and the interface energy includes what that gained; had the two crystals been their only source, with pure elements left over or the alloy's proportions shifted, the same cells would give 1.19 J/m², or less if those elements reacted in turn"]}, "run_times": ["structure search with the learned potential PET-MAD, 6 runs (73 to 166 atoms): 394 to 1,011 s each on 16 vCPUs (AMD EPYC, Intel Xeon).", "r²SCAN relaxation in our DFT code (73 atoms): 545 s on 16 vCPUs (Intel Xeon).", "r²SCAN single point in our DFT code (73 atoms): 197 s on 16 vCPUs (AMD EPYC)."]}